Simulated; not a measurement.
{"formula": "SrLaAuO3", "space_group": "Cmcm", "property": "Seebeck coefficient against doping and temperature", "of": {"carriers": "holes"}, "method": {"name": "Boltzmann equation at a constant relaxation time, on HSE06's bands with spin–orbit coupling, as our own script fitted them to its levels and r²SCAN's", "program": "The DFT code and BoltzTraP2 26.3.1", "known_error": "In our only tests with gaps over 1 eV in r²SCAN, on three oxides and TiCoSb, whose gaps reach 2.2 eV, it fell short of all 14 measured coefficients, typically by a third. Our checks add no k-points between the lines that a note describes, so a value can occasionally be off by several times what they show, above all where many bands cross near an edge, as in a supercell."}, "notes": ["Each mass is that of one parabolic band with as many holes and the same conductivity or Seebeck coefficient.", "The values without an axis are for grains of all orientations side by side.", "While one sign of carrier conducts, the coefficient depends on how the relaxation time changes with energy, and not on its length. The second set of values has scattering in proportion to the density of states, which in doped crystals missed measurements by more, nearly always falling short, and sometimes had the wrong sign.", "Doping only moves the Fermi level in the static crystal's bands, which is crude at 10²¹ per cm³. Phonon drag and polarons are left out, and whether the crystal can be so doped or so heated isn't calculated.", "The remaining notes are on the crystal's structure and ground state.", "In our tests on compounds of Rh, Ir, Pd, Pt or Au with oxygen or a halogen, the gap in r²SCAN was typically 30 to 50% narrower than HSE06's, which may itself be too wide.", "With spin–orbit coupling a gap in r²SCAN is usually too narrow, so it needn't be nearer the real one than the gap without."], "caution": "Some of these results are doubtful; see the notes after them.", "values": {"net_doping_per_cm3": [1e+18, 1e+19, 1e+20, 1e+21], "seebeck_coefficient_microvolt_per_K": {"300 K": [648, 450, 260, 104], "600 K": [746, 548, 351, 164], "900 K": [799, 600, 403, 210]}, "seebeck_coefficient_with_scattering_by_density_of_states_microvolt_per_K": {"300 K": [568, 370, 180, 41], "600 K": [673, 475, 279, 99], "900 K": [736, 537, 340, 151]}, "seebeck_coefficient_by_axis_microvolt_per_K": {"a": {"300 K": [658, 461, 274, 135], "600 K": [796, 598, 402, 221], "900 K": [858, 660, 462, 270]}, "b": {"300 K": [605, 407, 213, 40], "600 K": [688, 490, 292, 103], "900 K": [741, 543, 345, 151]}, "c": {"300 K": [654, 456, 265, 106], "600 K": [745, 547, 350, 160], "900 K": [793, 595, 397, 203]}}, "conductivity_over_relaxation_time_1e18_per_ohm_m_s": {"300 K": [0.012, 0.12, 1.1, 8.7], "600 K": [0.0076, 0.075, 0.74, 6.2], "900 K": [0.0053, 0.052, 0.52, 4.6]}, "conductivity_over_relaxation_time_by_axis_1e18_per_ohm_m_s": {"a": {"300 K": [0.0028, 0.028, 0.27, 2.4], "600 K": [0.0023, 0.023, 0.23, 2.2], "900 K": [0.0021, 0.021, 0.21, 2.0]}, "b": {"300 K": [0.0044, 0.044, 0.4, 1.9], "600 K": [0.0019, 0.019, 0.18, 1.2], "900 K": [0.00099, 0.0098, 0.096, 0.74]}, "c": {"300 K": [0.028, 0.28, 2.7, 22], "600 K": [0.018, 0.18, 1.8, 15], "900 K": [0.013, 0.13, 1.2, 11]}}, "fermi_level_below_the_valence_band_top_eV": {"300 K": [-0.13, -0.07, 0.0, 0.08], "600 K": [-0.33, -0.21, -0.09, 0.04], "900 K": [-0.56, -0.38, -0.2, -0.01]}, "conductivity_mass_in_electron_masses": {"300 K": [2.4, 2.4, 2.5, 3.2], "600 K": [3.7, 3.7, 3.8, 4.5], "900 K": [5.4, 5.4, 5.4, 6.1]}, "seebeck_mass_in_electron_masses": {"300 K": [3.3, 3.3, 3.4, 3.8], "600 K": [3.5, 3.5, 3.5, 3.5], "900 K": [3.5, 3.5, 3.5, 3.5]}, "highest_power_factor_over_relaxation_time_1e10_W_per_m_K2_s": {"300 K": 11, "600 K": 17, "900 K": 20}, "doping_at_that_power_factor_per_cm3": {"300 K": 5e+20, "600 K": 8e+20, "900 K": 1e+21}, "seebeck_coefficient_at_that_power_factor_microvolt_per_K": {"300 K": 146, "600 K": 182, "900 K": 210}, "gap_of_these_bands_eV": 3.22}, "structure": {"cell": {"a": 3.955, "b": 13.346, "c": 8.672}, "sites": [["Sr", "4c", 0, 0.3208, 0.25], ["La", "4a", 0, 0, 0], ["Au", "4c", 0, 0.623, 0.25], ["O", "4c", 0, 0.9254, 0.25], ["O", "8f", 0, 0.3834, 0.52]], "relaxed_in": "r²SCAN", "starting_structure": "a calculated one from the Open Quantum Materials Database"}, "ground_state": {"method": "r²SCAN", "program": "dft", "energy_above_hull_meV_per_atom": 95, "magnetic_order": "none"}, "notes_on_the_results": {"notes": ["The bands are r²SCAN's, corrected by a fit to HSE06's own levels at 41 k-points. Near the edges the fit misses a point that is left out of it by about 5 meV, on average.", "The bands have a gap of 3.22 eV, against a gap of 2.40 eV in r²SCAN with spin–orbit coupling. HSE06 places f bands only roughly, so these results would be unreliable if the narrow f bands of La lay near a band edge, which this calculation doesn't tell.", "Within 0.3 eV of their top, the valence bands have maxima at Γ (one valley), at a point near k = (0.41, 0.99, 0) (2 valleys, 0.19 eV lower) and at the zone-boundary point k = (0.5, 0.5, 0.5) (one valley, 0.24 eV lower). Here k is in the reciprocal axes of the conventional cell. Valleys with a barrier of under 15 meV between them count as one. Where two bands cross, the interpolation can make the crossing look like a valley.", "The sums count the calculated bands' states within 1.2 eV of the band edges, with BoltzTraP2's limit on the Fermi function's argument (fd._FD_XMAX) set to 60. For the second set, our script finds the mean squared velocity at each energy in bins of 0.005 meV, on up to eight randomly shifted k-meshes.", "BoltzTraP2 interpolated the bands from 486 k-points that symmetry leaves distinct, and misses further points near the edges by about 1 meV. The crystal's lattice planes lie up to 8.7 Å apart, so each k-point near a band edge was put on a line of 16 across the zone, at right angles to those planes. As a check, the sums were repeated with lines of half as many, and with a Fourier series that is smoother from one line to the next, each time with other random shifts. That changes the given tables of Seebeck coefficients and conductivities by 2% or less, with a coefficient's size taken as at least 86 μV/K and at most 500.", "The highest power factor is sought among the dopings of 10¹⁷ to 10²¹ per cm³ that give the coefficient the carriers' own sign, and leave the Fermi level within 0.5 eV of the gap. At 900 K it is still rising at one of those limits."]}, "run_times": {"this_property": ["r²SCAN+SOC single point with band energies, 4 runs (12 atoms, 48 k-points): from 12 s (bands at 4 k-points) to 59 s (bands at 127 k-points) on 16 vCPUs (Intel Xeon), summing to 2.1 min.", "Gaussian-process model of a hybrid's correction to the bands, 3 runs: 1 to 2 s each on 4 vCPUs, summing to 4 s.", "HSE06+SOC single point with band energies, 2 runs (12 atoms, 24 k-points, light settings): 66 s (bands at 12 k-points) and 2.6 min (bands at 18 k-points) on 16 vCPUs.", "r²SCAN+SOC single point with band energies, 3 runs (12 atoms, 48 k-points): from 56 s (bands at 116 k-points) to 84 s (bands at 117 k-points) on 16 vCPUs (Intel Xeon), summing to 3.5 min.", "BoltzTraP2, band interpolation and Boltzmann transport, 3 runs (12 atoms, 10 bands): from 9 s (247 irreducible k-points) to 17 s (486 irreducible k-points) on 4 vCPUs (AMD EPYC), summing to 42 s.", "BoltzTraP2, band interpolation and search for valleys (12 atoms, 10 bands, 143 irreducible k-points): 3 s on 4 vCPUs (AMD EPYC).", "Together these used 2.6 vCPU-hours."]}}